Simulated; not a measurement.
{"formula": "Sr2PuHfO6", "space_group": "C2/m", "property": "magnetic ground state among collinear orders", "method": {"name": "r²SCAN+U (U = 1 eV on Pu)", "program": "dft", "known_error": "Our tests don't give its error for the magnetic order of a compound of Np or Pu, and it can choose the wrong order, or give one to a crystal that really has none."}, "notes": ["The moments are spins alone, and a site's is that within a sphere whose radius is about 0.4 of its atom's shortest bond.", "The values with spin–orbit coupling rest on a further run, with no atom moved and the spins started along c. All the others leave it out. A small change in an actinide's spin doesn't show that the coupling matters little.", "The moments on plutonium are the spins alone, without the orbital moment, which opposes the spin and is usually as large or larger. The real moments on plutonium, and their order, may be quite different, or they may vanish."], "caution": "Some of these results are doubtful; see the notes after them.", "structure": {"cell": {"a": 10.18, "b": 5.92, "c": 5.961, "beta": 124.77}, "sites": [["Sr", "4i", 0.2469, 0, 0.7295], ["Pu", "2a", 0, 0, 0], ["Hf", "2d", 0, 0.5, 0.5], ["O", "4i", 0.2593, 0, 0.1634], ["O", "8j", 0.0559, 0.2552, 0.3163]], "relaxed_in": "r²SCAN+U (U = 1 eV on Pu)", "starting_structure": "a calculated one from the Open Quantum Materials Database"}, "values": {"magnetic_order": "ferromagnetic", "kind_of_order_is_decided_in_this_method": false, "net_moment_μB_per_formula_unit": 4.0, "magnetisation_T": 0.32, "site_moments_μB": {"Pu": 3.55}, "with_spin_orbit": {"sizes_of_spin_moments_μB": {"Pu": 3.38}, "net_spin_moment_μB_per_formula_unit": 3.84}, "without_it_on_the_same_k_points": {"sizes_of_spin_moments_μB": {"Pu": 3.55}, "net_spin_moment_μB_per_formula_unit": 4.0}, "list_of_orders": [{"order": "spins opposed in all of the Pu–Pu pairs at 5.89 Å and 1/3 at 5.96 Å", "energy_meV_per_magnetic_atom": -0.2}, {"order": "spins opposed in none of the Pu–Pu pairs at 5.89 Å and all at 5.96 Å", "energy_meV_per_magnetic_atom": -0.1}, {"order": "spins opposed in half of the Pu–Pu pairs at 5.89 Å and 1/3 at 5.96 Å", "energy_meV_per_magnetic_atom": 0.0}, {"order": "parallel spins", "energy_meV_per_magnetic_atom": 0}]}, "ground_state": {"method": "r²SCAN+U", "program": "dft", "energy_above_hull_meV_per_atom": 40}, "notes_on_the_results": {"notes": ["By their coarse meshes of k-points, the list's energies can be several meV off.", "The lowest orders that were compared lie within 1 meV per magnetic atom of each other, so in this method the crystal would order only below about 10 K, if at all, unless other pairs of spins couple more strongly.", "The magnetic order is undecided, since the lowest states are too close to rank with confidence. One of them has opposed spins and no net moment, and the values are for another.", "No state is clearly lower than this one, of those found from six collinear starts. The list's distances and energies, per Pu, are from rougher runs with fewer k-points, on the structure relaxed from parallel spins. With the full k-points, and relaxed only where that promised a gain, the best other state lies 0.3 meV per Pu lower. That is so slight that parallel spins are shown by convention. The gap depends on the order: in r²SCAN+U and on the same k-points, another state, with opposed spins and no net moment, has a gap that is 0.18 eV wider. The list leaves out further states, from 0.0 up.", "The electrons with a U may settle in several states, and this is the lowest that a search found in this cell."]}}